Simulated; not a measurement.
{"formula": "Sr2Zn7Al", "space_group": "P-4m2", "property": "relaxed structure and formation energy", "method": {"name": "r²SCAN", "program": "dft", "known_error": "On alloys and other crystals with few anions or none in our tests, it missed measured formation enthalpies by 0.05 eV per atom and volumes by 1.5% on average. Its competing phases and elements may have used any of our builds. Put on one zero, their energies agreed within 0.13 meV per atom in nine of ten, but about one magnetic run in fifty ended in another state."}, "notes": ["A learned potential took the relaxation's first steps, and DFT finished it. No distortion of lower symmetry was looked for, except any that an order of spins or orbitals brings, so the crystal may be unstable against one.", "The hull is built from a list of measured and predicted phases of these elements, in the same method. Most of those were relaxed by a learned potential and then loosely by DFT, which in a few left the potential's cell as it was.", "The states at the Fermi level are averaged over about 0.1 eV.", "A label such as Zn1 counts that element's sites, in the structure's order.", "The formation energy is relative to fcc Sr (ferromagnetic in r²SCAN, unlike the real metal; the moments lower that metal by about 8 meV per Sr atom), hcp Zn and fcc Al.", "Our list of phases has no other structure of this formula, so none was compared."], "structure": {"cell": {"a": 4.301, "c": 10.875}, "sites": [["Sr", "2g", 0, 0.5, 0.2465], ["Zn", "1a", 0, 0, 0], ["Zn", "1b", 0.5, 0.5, 0], ["Zn", "1c", 0.5, 0.5, 0.5], ["Zn", "2g", 0, 0.5, 0.6342], ["Zn", "2g", 0, 0.5, 0.8731], ["Al", "1d", 0, 0, 0.5]], "relaxed_in": "r²SCAN", "before_relaxation": {"source": "a calculated one from the Alexandria database", "space_group": "P-4m2", "cell": {"a": 4.354, "c": 10.945}, "sites": [["Sr", "2g", 0, 0.5, 0.2489], ["Zn", "1a", 0, 0, 0], ["Zn", "1b", 0.5, 0.5, 0], ["Zn", "1c", 0.5, 0.5, 0.5], ["Zn", "2g", 0, 0.5, 0.6324], ["Zn", "2g", 0, 0.5, 0.8688], ["Al", "1d", 0, 0, 0.5]]}}, "values": {"formation_energy_eV_per_atom": -0.257, "energy_above_hull_meV_per_atom": 18, "cohesive_energy_eV_per_atom": 2.01, "band_gap_eV": 0.0, "states_at_fermi_level_per_eV_per_atom": 0.45, "unenhanced_sommerfeld_coefficient_mJ_per_K2_per_mol_of_atoms": 1.06, "density_g_per_cm3": 5.45, "volume_Å3_per_atom": 20.12, "magnetic_order": "none", "dimensions_of_bonding": 3, "is_polar": false, "nearest_neighbours_Å": {"Zn–Zn": 2.56, "Zn–Al": 2.6, "Sr–Zn": 3.31}, "neighbours": {"Sr": "14 Zn (8 at 3.31, 4 at 3.44 and 2 at 3.50 Å) and 2 Al at 3.50 Å", "Zn1 and Zn2": "8 Zn (4 at 2.56 and 4 at 3.04 Å) and 4 Sr at 3.44 Å [distorted cuboctahedron]", "Zn3": "4 Zn at 2.60 Å, 4 Al at 3.04 Å and 4 Sr at 3.50 Å [distorted cuboctahedron]", "Zn4": "3 Zn at 2.60 Å, 2 Al at 2.60 Å and 4 Sr at 3.31 Å", "Zn5": "5 Zn (4 at 2.56 and 1 at 2.60 Å) and 4 Sr at 3.31 Å", "Al": "8 Zn (4 at 2.60 and 4 at 3.04 Å) and 4 Sr at 3.50 Å [distorted cuboctahedron]"}, "lowest_mixture_of_other_formulas": [{"formula": "SrZn5", "space_group": "Pnma", "share_of_atoms": 0.6, "formation_energy_eV_per_atom": -0.26, "structure_is_from": "the Materials Project"}, {"formula": "SrZn2Al2", "space_group": "I4/mmm", "share_of_atoms": 0.25, "formation_energy_eV_per_atom": -0.329, "structure_is_by_analogy": true}, {"formula": "SrZn2", "space_group": "Imma", "share_of_atoms": 0.15, "formation_energy_eV_per_atom": -0.246, "structure_is_from": "the Materials Project"}], "energy_above_that_mixture_meV_per_atom": 18}, "notes_on_the_results": {"notes": ["The relaxed crystal is itself among the listed phases, one from Alexandria.", "No lower state came from starting with parallel spins."]}, "run_times": {"relaxation_and_ground_state": ["The learned potential PET-MAD, first guess at the structure, which DFT may not use (10 atoms): 12 s on 4 vCPUs (AMD EPYC).", "r²SCAN single point, 5 runs (10 atoms): from 5 s (192 k-points, light settings) to 22 s (192 k-points, spin-polarised, light settings) on 4 vCPUs, summing to 75 s.", "r²SCAN relaxation (10 atoms, 196 k-points, 6 steps): 29 s on 4 vCPUs (Intel Xeon 6975P-C).", "r²SCAN single point with band energies (10 atoms, 256 k-points, bands at 121 k-points): 51 s on 4 vCPUs (Intel Xeon Platinum 8259CL).", "Together these used 11 vCPU-minutes."]}}